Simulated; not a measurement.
{"formula": "Y2Ag2Te3S", "space_group": "Cm", "property": "Raman spectrum", "method": {"name": "harmonic modes at Γ, from force constants by displacements in r²SCAN+rVV10, and Born charges and Raman tensors by perturbation theory in r²SCAN, with Placzek's formula for a powder's areas at 532 nm and 300 K, off resonance", "program": "The DFT code, with our own scripts for the modes, their symmetries and their areas", "known_error": "In our tests on 40 insulators, half of 110 measured Raman lines were met within 1.4%, and nine in ten within 7%; the line of largest area was the one that is measured strongest in 8 of 10 crystals (whose spectra we took from memory), and no efficiency was set against a measured one."}, "notes": ["Strongest means of largest area. Widths aren't calculated, and a narrow line may stand taller.", "Only a few kinds of bond are examined in naming a mode's motion, so it may also stretch others.", "Stability away from Γ wasn't calculated.", "The values leave out spin–orbit coupling.", "The remaining notes are on the crystal's structure and ground state.", "r²SCAN+rVV10 puts Cu's and Ag's filled d levels too high, so such a compound's gap is typically 0.6 to 1.1 eV too narrow, and can close."], "caution": "Some of these results are doubtful; see the notes after them.", "structure": {"cell": {"a": 9.534, "b": 10.272, "c": 4.444, "beta": 91.06}, "sites": [["Ag", "4b", 0, 0.2463, 0], ["Y", "2a", 0.2503, 0, 0.1701], ["Y", "2a", 0.7044, 0, 0.7439], ["Te", "2a", 0.9336, 0, 0.2515], ["Te", "4b", 0.247, 0.2061, 0.677], ["S", "2a", 0.5349, 0, 0.2274]], "relaxed_in": "r²SCAN+rVV10", "starting_structure": "a calculated one from the Open Quantum Materials Database"}, "values": {"lines_allowed_by_symmetry": 21, "strongest_line_cm-1": 158, "strongest_line_percent_of_area": 19, "strongest_line_efficiency_1e-9_per_cm_per_sr": 1200, "total_efficiency_1e-9_per_cm_per_sr": 6600, "lines": [{"frequency_cm-1": 29, "symmetry": "A″", "area_percent_of_strongest": null, "kinetic_energy_and_motion": "Ag 83%"}, {"frequency_cm-1": 41, "symmetry": "A″", "area_percent_of_strongest": null, "kinetic_energy_and_motion": "Te 45%, Ag 41%"}, {"frequency_cm-1": 47, "symmetry": "A′", "area_percent_of_strongest": null, "kinetic_energy_and_motion": "Ag 43%, Te 29%, Y 25%"}, {"frequency_cm-1": 48, "symmetry": "A′", "area_percent_of_strongest": null, "kinetic_energy_and_motion": "Ag 60%, Te 20%, Y 18%"}, {"frequency_cm-1": 73, "symmetry": "A″", "area_percent_of_strongest": 12, "kinetic_energy_and_motion": "Ag 64%, Te 35%"}, {"frequency_cm-1": 74, "symmetry": "A′", "area_percent_of_strongest": 39, "kinetic_energy_and_motion": "Y 43%, Te 37%, Ag 16%"}, {"frequency_cm-1": 87, "symmetry": "A′", "area_percent_of_strongest": 50, "kinetic_energy_and_motion": "Ag 68%, Y 22%; stretches Ag–Te"}, {"frequency_cm-1": 93, "symmetry": "A″", "area_percent_of_strongest": 8, "kinetic_energy_and_motion": "Te 44%, S 27%, Ag 26%; stretches Ag–Te"}, {"frequency_cm-1": 115, "symmetry": "A′", "area_percent_of_strongest": 54, "kinetic_energy_and_motion": "Te 53%, Y 35%"}, {"frequency_cm-1": 121, "symmetry": "A″", "area_percent_of_strongest": 24, "kinetic_energy_and_motion": "Te 69%, Ag 25%; stretches Ag–Te"}, {"frequency_cm-1": 124, "symmetry": "A″", "area_percent_of_strongest": 17, "kinetic_energy_and_motion": "Te 59%, Ag 23%, Y 16%; stretches Ag–Te"}, {"frequency_cm-1": 127, "symmetry": "A′", "area_percent_of_strongest": 23, "kinetic_energy_and_motion": "Te 56%, Ag 36%; stretches Ag–Te"}, {"frequency_cm-1": 133, "symmetry": "A′", "area_percent_of_strongest": 25, "kinetic_energy_and_motion": "Te 87%"}, {"frequency_cm-1": 139, "symmetry": "A″", "area_percent_of_strongest": 29, "kinetic_energy_and_motion": "S 49%, Te 36%"}, {"frequency_cm-1": 142, "symmetry": "A′", "area_percent_of_strongest": 84, "kinetic_energy_and_motion": "Y 56%, Te 42%"}, {"frequency_cm-1": 157, "symmetry": "A″", "area_percent_of_strongest": 16, "kinetic_energy_and_motion": "Y 64%, Te 20%"}, {"frequency_cm-1": 158, "symmetry": "A′", "area_percent_of_strongest": 100, "kinetic_energy_and_motion": "Y 90%"}, {"frequency_cm-1": 159, "symmetry": "A′", "area_percent_of_strongest": 28, "kinetic_energy_and_motion": "Te 69%, Y 28%"}, {"frequency_cm-1": 168, "symmetry": "A″", "area_percent_of_strongest": 11, "kinetic_energy_and_motion": "Y 62%, Te 32%"}, {"frequency_cm-1": 229, "symmetry": "A′", "area_percent_of_strongest": 12, "kinetic_energy_and_motion": "S 81%, Y 18%; stretches Y–S"}, {"frequency_cm-1": 268, "symmetry": "A′", "area_percent_of_strongest": 5, "kinetic_energy_and_motion": "S 91%; stretches Y–S"}], "optical_modes_by_where_symmetry_allows_them": {"Raman and infrared": "12A′ + 9A″"}, "mean_electronic_permittivity": 9.42}, "ground_state": {"method": "r²SCAN+rVV10", "program": "dft", "energy_above_hull_meV_per_atom": 49, "magnetic_order": "none"}, "notes_on_the_results": {"notes": ["Its lines under 50 cm⁻¹ aren't counted among the strongest, in the shares or in the efficiencies. They lie close to the laser's own line, and their areas go nearly as the inverse square of an unsure frequency. As calculated, and in percent of the strongest line above 50 cm⁻¹, those areas are 131 at 29, 67 at 41, 86 at 47 and 76 at 48 cm⁻¹.", "The line at 142 cm⁻¹ is 84% as strong as the strongest, so a small error could make them change places.", "A spectrum might not resolve the strongest and the lines at 157.0 and 159.1 cm⁻¹. As one line, they would have an efficiency of 1767 × 10⁻⁹ per cm and steradian, but only vibrations that symmetry makes equal count as one line here.", "In the vibration at 158 cm⁻¹, with the largest move of an atom taken as 0.1 Å, the first-order changes of length include +0.02 to +0.09 Å for Y–S (2.71 to 2.78 Å long, and changing most at 2.78), −0.03 to 0.00 Å for Ag–Te (2.81 to 2.84 Å long, and changing most at 2.84) and −0.11 to 0.00 Å for Y–Te (3.05 to 3.12 Å long, and changing most at 3.05).", "For the three strongest lines above 50 cm⁻¹, the sites with at least 15% of the kinetic energy are: Y1 (52%) and Y2 (38%) in the A′ line at 158 cm⁻¹; Y1 (55%) and Te2 (36%) in the A′ line at 142 cm⁻¹; Te1 (51%) and Y2 (28%) in the A′ line at 115 cm⁻¹. An element's sites are numbered in the structure's order.", "With a least direct gap of only 0.80 eV in r²SCAN+rVV10, the Raman strengths are rough, and in our test a gap of 1.2 eV gave ZnO the wrong strongest line. They grow fast as a gap narrows, so any error in the gap shows in them, and a laser of 2.33 eV that is near the real gap, or above it, gives other strengths, by resonance.", "Polar modes are given at their transverse frequencies, with only the Raman area that is scattered within about 15 cm⁻¹ of those. Their longitudinal and oblique waves scatter at other frequencies, up to 299 cm⁻¹, and are left out of the lines, the total and the shares."]}, "run_times": {"this_property": ["r²SCAN+rVV10 finite-difference Γ-point phonons with their ground state (8 atoms, 120 k-points): 2.9 min on 16 vCPUs (Intel Xeon).", "r²SCAN DFPT permittivity and Born charges with their ground state (8 atoms, 120 k-points, 490-point k-mesh for the density and further k-points of its own for the field's response): 61 s on 16 vCPUs (AMD EPYC).", "r²SCAN DFPT Raman tensors and χ⁽²⁾ with their ground state (8 atoms, 80 k-points, 539-point k-mesh for the density and further k-points of its own for the field's response): 24 min on 16 vCPUs (Intel Xeon).", "Together these used 7.3 vCPU-hours."]}}